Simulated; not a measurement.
{"formula": "V3Ga", "space_group": "Cmcm", "property": "relaxed structure and formation energy", "method": {"name": "r²SCAN", "program": "dft", "known_error": "On magnetic metals in our tests, it missed measured formation enthalpies by 0.08 eV per atom and volumes by 2% on average. Its competing phases and elements may have used any of our builds. Put on one zero, their energies agreed within 0.13 meV per atom in nine of ten, but about one magnetic run in fifty ended in another state."}, "notes": ["A learned potential took the relaxation's first steps, and DFT finished it. No distortion of lower symmetry was looked for, except any that an order of spins or orbitals brings, so the crystal may be unstable against one.", "In our tests the cohesive energies of 22 transition metals missed by 0.4 eV per atom on average, and a compound carries its elements' errors in proportion.", "The states at the Fermi level are averaged over about 0.1 eV.", "A label such as V1 counts that element's sites, in the structure's order.", "The formation energy is relative to bcc V and α-Ga.", "r²SCAN can give a metal moments that are too large, or that the real one lacks, and can choose the wrong order."], "structure": {"cell": {"a": 5.756, "b": 8.804, "c": 4.288}, "sites": [["V", "4c", 0, 0.1321, 0.25], ["V", "8g", 0.2479, 0.3929, 0.25], ["Ga", "4c", 0, 0.6533, 0.25]], "relaxed_in": "r²SCAN", "before_relaxation": {"source": "a calculated one from the Open Quantum Materials Database", "space_group": "Cmcm", "cell": {"a": 5.725, "b": 8.797, "c": 4.304}, "sites": [["V", "4c", 0, 0.1303, 0.25], ["V", "8g", 0.2486, 0.3955, 0.25], ["Ga", "4c", 0, 0.6551, 0.25]]}}, "values": {"formation_energy_eV_per_atom": -0.249, "energy_above_hull_meV_per_atom": 29, "cohesive_energy_eV_per_atom": 4.46, "band_gap_eV": 0.0, "states_at_fermi_level_per_eV_per_atom": 0.49, "unenhanced_sommerfeld_coefficient_mJ_per_K2_per_mol_of_atoms": 1.16, "density_g_per_cm3": 6.8, "volume_Å3_per_atom": 13.58, "magnetic_order": "antiferromagnetic", "kind_of_order_is_decided_in_this_method": true, "net_moment_μB_per_formula_unit": 0.0, "dimensions_of_bonding": 3, "is_polar": false, "nearest_neighbours_Å": {"V–Ga": 2.56, "V–V": 2.56}, "neighbours": {"V1": "10 V (8 at 2.56 to 2.70 and 2 at 3.16 Å) and 4 Ga (2 at 2.86 and 2 at 2.88 Å)", "V2": "10 V (8 at 2.56 to 2.90 and 2 at 3.31 Å) and 4 Ga (1 at 2.56, 2 at 2.61 and 1 at 2.70 Å)", "Ga": "12 V at 2.56 to 2.88 Å [distorted anticuboctahedron]"}, "shortest_distances_of_other_pairs_Å": {"Ga–Ga": 3.45}, "lowest_mixture_of_other_formulas": [{"formula": "V7Ga3", "space_group": "C2/m", "share_of_atoms": 0.556, "formation_energy_eV_per_atom": -0.261, "structure_is_from": "Alexandria"}, {"formula": "V13Ga3", "space_group": "Fm-3", "share_of_atoms": 0.444, "formation_energy_eV_per_atom": -0.196, "structure_is_from": "our own calculations"}], "energy_above_that_mixture_meV_per_atom": -16}, "measured": ["Measured on V3Ga (Pm-3n): Sommerfeld coefficient 24.2 mJ/(K²·mol of atoms).", "Measured on V3Ga (A15, Pm-3n): Sommerfeld coefficient 24 mJ/(K²·mol of atoms).", "Measured on V3Ga (Pm-3n): band gap 0 eV (a metal, no gap).", "Measured on V3Ga (β, Cr3Si type, Pm-3n): band gap 0 eV (a metal, no gap).", "Measured on V3Ga (Pm-3n): density 6.64 g/cm³ (x-ray lattice parameters).", "Measured on V3Ga (A15 (Cr3Si type), Pm-3n): density 6.6 g/cm³."], "notes_on_the_results": {"notes": ["The hull is built from a list of measured and predicted phases of these elements, in the same method. Most of those were relaxed by a learned potential and then loosely by DFT, which in a few left the potential's cell as it was. Where a further search of such a phase's structure and magnetic order ended lower and lowers the hull, that result counts.", "The crystal lies 29 meV per atom above another structure of this formula, one from our own calculations in space group Fm-3m. That structure has a formation energy of −0.278 eV per atom and 14.0 Å³ per atom, and is listed with 4 atoms in its primitive cell. On its own mesh of k-points, that structure's gap is 0.5 eV in r²SCAN (a full calculation may find another magnetic order, and a gap that differs by about 1 eV).", "Another structure of this formula, one from the Materials Project in space group Pm-3n, lies 1 meV per atom above the crystal, which counts as a tie, and its volume is about 3% larger.", "The relaxed crystal is itself among the listed phases, one from OQMD."]}, "run_times": {"relaxation_and_ground_state": ["The learned potential PET-OMat, first guess at the structure, which DFT may not use (8 atoms): 9 s on 4 vCPUs (AMD EPYC).", "r²SCAN single point, 10 runs (8 atoms): from 8 s (90 k-points, spin-polarised) to 37 s (288 k-points, spin-polarised, light settings) on 4 vCPUs (AMD EPYC), summing to 3.1 min.", "r²SCAN single point, 2 runs (spin-polarised): 10 s (16 atoms, 144 k-points, light settings) and 19 s (8 atoms, 768 k-points) on 16 vCPUs (AMD EPYC).", "r²SCAN relaxation, 3 runs (8 atoms, 360 k-points): from 10 s (6 steps) to 21 s (spin-polarised, 7 steps) on 16 vCPUs (AMD EPYC), summing to 41 s.", "r²SCAN single point with band energies (8 atoms, 768 k-points, bands at 332 k-points, spin-polarised): 34 s on 16 vCPUs (AMD EPYC).", "Together these used 41 vCPU-minutes."]}}